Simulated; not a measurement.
{"material": "amorphous Ta₂O₅", "defect": "O vacancy", "method": "These results are calculated by density functional theory, in the hybrid HSE06 unless a key names another functional. The film is modelled by 6 periodic cells, with no surface, which were chosen from 8 for a low energy and a wide gap. First the learned potential PET-MAD-S 1.6 quenched them from the melt at about 70 K/ps, with springs to keep hot anions from pairing. r²SCAN then aged each by keeping whichever of over 100 local disturbances lowered it, and r²SCAN+rVV10 relaxed it to zero stress. Plain r²SCAN then relaxed its atoms once more. Each site is a random O atom of a cell. The film only relaxes about the defect, and isn't melted or annealed with it. The search can move the defect by a bond or more, and to another place at each charge. Our plane-wave PAW DFT code relaxed each charge at fixed volume and spin, first in r²SCAN (500 eV) from distorted starts and from the neighbouring charges' structures, and then in HSE06 (450 eV) from the best of those, at Γ. Spin–orbit coupling and zero-point motion are left out. Charged cells have Kumagai and Oba's correction, and vertical levels that of Gake et al., both in our own code, with the film's dielectric constants from perturbation theory in r²SCAN, at Γ in one to three of its cells.", "known_error": "In our tests, mostly on vacancies, H and main-group guests in oxides and nitrides, a site's thermodynamic level in HSE06 moved by 0.05 eV in VASP at the same structures (root mean square), by 0.2 in a cell four times as large, and by 0.2 with 60% more starts, which moved a mean of six sites by 0.1. Most hardly moved, and a few by 1 eV or more. Those starts moved HSE06's vertical levels by 0.4 eV, and formation energies in both HSE06 and r²SCAN by 0.2, apart from two sites in Si₃N₄. Where we compared them, HSE06's gaps of such cells lay from about 1.5 eV under measured ones (SiO₂ and AlN) to about 1 over (Nb₂O₅), so whether a level near an edge is in a real film's gap isn't settled.", "check_against_measurements": "In HSE06, eleven vertical levels in amorphous oxides were 0.9 eV from measured absorption, photoemission and detrapping energies (root mean square), which misses our bar of 0.6, though an absorption also has the attraction that these leave out. The error in a change was 1.2 eV, against 2.1 for predicting none. HSE06's thermodynamic levels in two silicate glasses failed against redox potentials in melts: under 80% of pairs were in order, and changes were worse than predicting none. A melt compensates each charge and these cells don't, and the errors follow the defect's charge, by about 1 eV for each unit.", "definitions": "A level is the Fermi level at which two relaxed charges are equal in energy, whatever barrier lies between them. A vertical level keeps the atoms of its first charge, and has no attraction between electron and hole. Each method's edges are its own highest filled and lowest empty levels of the same cell with nothing added. They can be tail states, and they and the film's own traps can lie on the miscoordinated atoms that a fast quench leaves. U is the level at which a charge gains an electron less that at which it loses one. It is given only at sites where every carrier is on or beside the defect, so its mean needn't be the difference of the mean levels. A carrier counts as spread if under about half of it lies in a sphere of 15 atoms' volume. So small a cell can't hold a shallow, hydrogen-like state. A state with no unpaired electron is spin-restricted. Each method has its own state of each charge, which is the lowest that it found, except that one with a spread carrier has to be 0.7 eV lower to count, and one with a carrier trapped elsewhere 0.5 eV. Charges that weren't tried can be lower, as the film itself can trap further carriers. A bond is any contact within 0.45 Å of the covalent radii's sum that no third atom bridges at over 80°. Formation energies have the Fermi level at the method's own valence edge, and exchange atoms with O₂ molecules. They leave out what the glass itself gained, where undoing the defect shows a gain. That as first relaxed is of the vacancy where it was made, with no search. An atom's spin or share is that in its Voronoi cell.", "charges_tried": ["+2", "+1", "0", "−1", "−2"], "site": "5 of 12", "place_angstrom": [8.71, 4.79, 7.34], "bonds_of_the_O_that_was_there_in_r2scan": "Ta at 1.88, Ta at 1.97 Å", "the_host_cells_atoms_by_number_of_bonds_in_r2scan": {"O": {"2": 46, "3": 28, "4": 1}, "Ta": {"5": 4, "6": 22, "7": 4}}, "structure_before_relaxing_made_from_the_r2scan_host": {"lattice_angstrom": [[11.188, -0.169, 0.145], [-0.169, 11.082, -0.002], [0.145, -0.003, 11.201]], "positions_angstrom": {"O1": [6.1, 0.51, 3.44], "O2": [3.11, 2.19, 7.35], "O3": [4.38, 4.87, 0.02], "O4": [6.13, 5.09, 5.58], "O5": [0.82, 10.47, 2.0], "O6": [4.6, 9.61, 4.82], "O7": [9.09, 10.78, 1.97], "O8": [0.57, 0.98, 8.39], "O9": [0.73, 4.13, 7.54], "O10": [9.71, 7.68, 3.4], "O11": [3.5, 2.63, 1.59], "O12": [9.59, 8.35, 9.29], "O13": [4.01, 9.97, 1.25], "O14": [8.76, 10.92, 9.41], "O15": [4.6, 9.09, 10.07], "O16": [3.33, 5.51, 2.93], "O17": [3.1, 0.1, 9.02], "O18": [5.71, 1.5, 1.23], "O19": [4.59, 2.23, 10.13], "O20": [6.05, 4.83, 8.09], "O21": [6.39, 0.8, 9.21], "O22": [9.71, 0.14, 6.88], "O23": [9.81, 6.3, 5.38], "O24": [10.11, 3.0, 6.06], "O25": [3.86, 6.84, 5.2], "O26": [0.37, 4.98, 4.87], "O27": [10.15, 3.55, 3.37], "O28": [6.95, 10.17, 12.5], "O29": [2.79, 3.98, 9.33], "O30": [-0.03, 6.55, 7.56], "O31": [8.14, 2.35, 8.05], "O32": [9.14, 8.61, 0.85], "O33": [0.93, 9.66, 8.52], "O34": [7.57, 3.11, 5.21], "O35": [7.09, 9.66, 7.77], "O36": [0.01, 6.6, 10.35], "O37": [0.49, 1.55, 3.14], "O38": [0.89, 6.17, 2.88], "O39": [8.79, 1.08, 3.94], "O40": [1.52, 7.44, 5.15], "O41": [5.89, 5.18, 2.36], "O42": [2.36, 9.25, 3.44], "O43": [8.45, 7.59, 7.0], "O44": [1.82, 1.86, 10.88], "O45": [2.09, 7.64, 9.39], "O46": [1.74, 10.23, 5.74], "O47": [2.69, 7.3, 1.06], "O48": [7.92, 6.28, 9.79], "O49": [4.79, 10.83, 7.16], "O50": [7.19, 0.45, 6.14], "O51": [6.9, 3.79, 10.48], "O52": [0.43, 8.21, 1.3], "O53": [1.65, 4.66, 0.56], "O54": [2.71, 4.32, 5.5], "O55": [5.72, 6.98, 11.16], "O56": [10.16, 5.57, 1.59], "O57": [7.99, 1.14, 0.3], "O58": [3.09, 0.8, 3.71], "O59": [7.5, 2.82, 2.52], "O60": [0.53, 1.07, 5.44], "O61": [8.24, 5.35, 3.58], "O62": [7.25, 9.03, 10.39], "O63": [5.06, 3.07, 3.88], "O64": [3.33, 8.65, 7.23], "O65": [7.87, 9.23, 5.02], "O66": [10.68, -0.37, -0.19], "O67": [5.18, 7.85, 2.11], "O68": [5.91, 7.12, 8.54], "O69": [3.61, 5.64, 7.52], "O70": [5.64, 2.48, 7.24], "O71": [10.62, 9.77, 4.23], "O72": [2.04, 9.85, 10.88], "O73": [10.64, 8.9, 6.71], "O74": [5.92, 7.94, 6.22], "Ta75": [8.67, 10.23, 11.2], "Ta76": [4.54, 1.67, 2.87], "Ta77": [6.48, 2.0, 10.72], "Ta78": [6.83, 4.14, 3.71], "Ta79": [2.9, 3.38, -0.1], "Ta80": [3.0, 8.69, 5.35], "Ta81": [2.57, 3.99, 7.44], "Ta82": [1.21, 0.3, 10.06], "Ta83": [7.77, 7.99, 8.67], "Ta84": [10.18, 5.46, 3.55], "Ta85": [0.65, 6.26, 0.85], "Ta86": [8.11, 0.46, 7.83], "Ta87": [3.06, 9.19, 9.05], "Ta88": [5.53, 8.94, 0.55], "Ta89": [11.35, 10.69, 7.07], "Ta90": [5.21, 6.3, 6.72], "Ta91": [6.24, 5.57, 9.9], "Ta92": [4.51, 6.12, 1.58], "Ta93": [7.18, 3.6, 6.96], "Ta94": [10.26, 9.18, 2.29], "Ta95": [4.57, 1.22, 8.19], "Ta96": [10.3, 2.02, 4.45], "Ta97": [7.61, 0.88, 2.38], "Ta98": [10.47, 4.8, 6.7], "Ta99": [0.14, 7.77, 8.89], "Ta100": [9.44, 8.26, 5.37], "Ta101": [1.36, 0.01, 3.9], "Ta102": [2.2, 5.79, 4.43], "Ta103": [6.16, 9.85, 5.91], "Ta104": [2.3, 9.15, 1.49]}}, "gap_in_hse06_ev": 4.89, "gap_in_r2scan_ev": 3.77, "levels": [{"charges": "+2/+1", "above_valence_edge_in_hse06_ev": 4.45, "below_conduction_edge_in_hse06_ev": 0.44, "above_valence_edge_in_r2scan_ev": 3.59}, {"charges": "+1/0", "above_valence_edge_in_hse06_ev": 4.25, "below_conduction_edge_in_hse06_ev": 0.64, "above_valence_edge_in_r2scan_ev": 3.52}, {"charges": "0/−1", "above_valence_edge_in_hse06_ev": 4.72, "below_conduction_edge_in_hse06_ev": 0.17, "above_valence_edge_in_r2scan_ev": 3.86}, {"charges": "−1/−2", "above_valence_edge_in_hse06_ev": 4.43, "below_conduction_edge_in_hse06_ev": 0.46, "above_valence_edge_in_r2scan_ev": 3.64}, {"charges": "+2/0", "above_valence_edge_in_hse06_ev": 4.35, "below_conduction_edge_in_hse06_ev": 0.54, "above_valence_edge_in_r2scan_ev": 3.55}, {"charges": "0/−2", "above_valence_edge_in_hse06_ev": 4.58, "below_conduction_edge_in_hse06_ev": 0.31, "above_valence_edge_in_r2scan_ev": 3.75}], "vertical_levels": [{"from_charge": "+1", "to_charge": "+2", "above_valence_edge_in_hse06_ev": 3.39, "below_conduction_edge_in_hse06_ev": 1.49}, {"from_charge": "0", "to_charge": "+1", "above_valence_edge_in_hse06_ev": 2.99, "below_conduction_edge_in_hse06_ev": 1.9}, {"from_charge": "−1", "to_charge": "0", "above_valence_edge_in_hse06_ev": 3.21, "below_conduction_edge_in_hse06_ev": 1.68}, {"from_charge": "−2", "to_charge": "−1", "above_valence_edge_in_hse06_ev": 3.63, "below_conduction_edge_in_hse06_ev": 1.26}], "u_by_charge_in_hse06_ev": {"+1": -0.2, "0": 0.47, "−1": -0.29}, "neutral_formation_energy_as_first_relaxed_in_hse06_ev": 5.93, "neutral_formation_energy_as_first_relaxed_in_r2scan_ev": 6.1, "states_in_hse06": [{"charge": "+2", "unpaired_electrons": 0, "lowest_of_the_charges_tried_at_fermi_levels": "below 4.35 eV", "formation_energy_in_hse06_ev": -3.99, "formation_energy_in_r2scan_ev": -2.17, "correction_included_in_hse06_ev": 0.07, "O_atoms_that_moved_over_1.2_angstrom_and_may_have_moved_the_defect": 2, "unpaired_electrons_tried_in_either_method": [0], "starts": {"HSE06": 1, "r²SCAN": 8}, "largest_force_ev_per_angstrom": 0.022, "relaxed_positions_of_atoms_that_moved_over_0.15_angstrom": {"O9": [0.5, 4.05, 7.93], "O23": [8.75, 4.72, 7.48], "O24": [10.36, 3.19, 5.91], "O26": [-1.02, 6.22, 5.18], "O30": [0.13, 6.59, 7.55], "O36": [0.23, 6.65, 10.42], "O38": [0.77, 5.93, 3.04], "O40": [1.47, 7.62, 4.98], "O43": [8.5, 7.39, 6.98], "O52": [0.47, 8.15, 1.52], "O54": [1.66, 4.69, 5.67], "O61": [8.04, 5.46, 3.65], "O69": [3.56, 5.48, 7.33], "Ta81": [2.36, 4.01, 7.58], "Ta84": [9.87, 5.55, 3.37], "Ta98": [10.47, 4.77, 6.89], "Ta100": [9.45, 8.13, 5.46], "Ta102": [2.15, 5.97, 4.42]}}, {"charge": "+1", "unpaired_electrons": 1, "carriers": "on or beside the defect", "formation_energy_in_hse06_ev": 0.46, "formation_energy_in_r2scan_ev": 1.42, "correction_included_in_hse06_ev": -0.01, "O_atoms_that_moved_over_1.2_angstrom_and_may_have_moved_the_defect": 2, "atoms_with_most_spin": [{"atom": "Ta84", "spin": 0.29, "from_where_the_vacancy_was_made_angstrom": 4.1, "bonds": "O at 1.86, O at 1.92, O at 1.94, O at 2.04, O at 2.10, O at 2.20 Å"}, {"atom": "Ta98", "spin": 0.26, "from_where_the_vacancy_was_made_angstrom": 1.9, "bonds": "O at 1.83, O at 1.90, O at 1.95, O at 2.06, O at 2.06, O at 2.56 Å"}, {"atom": "Ta96", "spin": 0.1, "from_where_the_vacancy_was_made_angstrom": 4.4, "bonds": "O at 1.86, O at 1.86, O at 1.88, O at 1.91, O at 2.13 Å"}], "unpaired_electrons_tried_in_either_method": [1], "starts": {"HSE06": 1, "r²SCAN": 13}, "largest_force_ev_per_angstrom": 0.023, "relaxed_positions_of_atoms_that_moved_over_0.15_angstrom": {"O9": [0.48, 4.04, 7.84], "O23": [8.73, 4.77, 7.32], "O24": [10.32, 3.11, 5.88], "O26": [-1.02, 6.46, 5.22], "O29": [2.68, 4.09, 9.39], "O30": [0.13, 6.57, 7.57], "O36": [0.18, 6.63, 10.43], "O38": [0.79, 5.95, 3.08], "O40": [1.51, 7.62, 5.0], "O52": [0.47, 8.13, 1.5], "O54": [1.65, 4.69, 5.64], "O61": [8.08, 5.43, 3.75], "O69": [3.56, 5.48, 7.32], "Ta81": [2.33, 4.02, 7.58], "Ta84": [9.92, 5.51, 3.49], "Ta102": [2.19, 5.97, 4.42]}}, {"charge": "0", "unpaired_electrons": 0, "carriers": "on or beside the defect", "lowest_of_the_charges_tried_at_fermi_levels": "above 4.35 eV and below 4.58 eV", "formation_energy_in_hse06_ev": 4.71, "formation_energy_in_r2scan_ev": 4.94, "O_atoms_that_moved_over_1.2_angstrom_and_may_have_moved_the_defect": 1, "other_minima": [{"uncorrected_energy_over_this_in_hse06_ev": 0.26, "unpaired_electrons": 2, "carriers": "some trapped elsewhere in the film"}, {"uncorrected_energy_over_this_in_hse06_ev": 1.22, "unpaired_electrons": 0}], "unpaired_electrons_tried_in_either_method": [0, 2], "starts": {"HSE06": 3, "r²SCAN": 18}, "largest_force_ev_per_angstrom": 0.034, "relaxed_positions_of_atoms_that_moved_over_0.15_angstrom": {"O3": [4.15, 4.75, 0.37], "O9": [0.65, 3.98, 7.95], "O10": [9.73, 7.8, 3.3], "O11": [3.39, 2.47, 1.64], "O16": [3.31, 5.56, 3.12], "O23": [8.71, 4.77, 7.32], "O24": [10.29, 2.91, 6.1], "O26": [-0.17, 5.58, 5.21], "O27": [10.22, 3.76, 3.56], "O38": [0.81, 6.06, 3.0], "O39": [8.85, 1.21, 3.8], "O40": [1.48, 7.59, 5.11], "O43": [8.53, 7.53, 6.84], "O48": [8.11, 6.3, 9.69], "O53": [1.42, 4.55, 0.67], "O54": [2.14, 4.44, 5.68], "O55": [5.7, 6.82, 11.15], "O56": [10.01, 5.7, 1.7], "O61": [8.13, 5.43, 3.9], "O65": [7.76, 9.23, 4.88], "O71": [10.65, 9.84, 4.08], "Ta79": [2.76, 3.38, 0.05], "Ta81": [2.5, 3.99, 7.62], "Ta83": [7.89, 8.0, 8.5], "Ta84": [9.93, 5.83, 3.71], "Ta85": [0.5, 6.21, 0.99], "Ta91": [6.47, 5.63, 9.87], "Ta94": [10.32, 9.33, 2.16], "Ta96": [10.36, 2.14, 4.35], "Ta98": [10.51, 4.57, 6.95], "Ta100": [9.43, 8.39, 5.23], "Ta102": [2.05, 5.9, 4.52]}}, {"charge": "−1", "unpaired_electrons": 1, "carriers": "on or beside the defect", "formation_energy_in_hse06_ev": 9.43, "formation_energy_in_r2scan_ev": 8.8, "correction_included_in_hse06_ev": 0.11, "O_atoms_that_moved_over_1.2_angstrom_and_may_have_moved_the_defect": 1, "atoms_with_most_spin": [{"atom": "Ta84", "spin": 0.37, "from_where_the_vacancy_was_made_angstrom": 3.9, "bonds": "O at 1.95, O at 2.02, O at 2.04, O at 2.08, O at 2.12, O at 2.13 Å"}, {"atom": "Ta98", "spin": 0.29, "from_where_the_vacancy_was_made_angstrom": 1.8, "bonds": "O at 1.89, O at 1.91, O at 1.95, O at 2.00, O at 2.00 Å"}], "unpaired_electrons_tried_in_either_method": [1], "starts": {"HSE06": 1, "r²SCAN": 21}, "largest_force_ev_per_angstrom": 0.021, "relaxed_positions_of_atoms_that_moved_over_0.15_angstrom": {"O23": [8.56, 4.83, 7.31], "O26": [0.35, 5.37, 5.12], "O27": [10.25, 3.67, 3.58], "O30": [-0.18, 6.5, 7.66], "O40": [1.57, 7.58, 5.03], "O47": [2.83, 7.37, 1.12], "O56": [10.04, 5.57, 1.74], "O61": [8.21, 5.41, 3.84], "Ta84": [10.15, 5.67, 3.86], "Ta85": [0.47, 6.19, 1.0]}}, {"charge": "−2", "unpaired_electrons": 0, "carriers": "on or beside the defect", "lowest_of_the_charges_tried_at_fermi_levels": "above 4.58 eV", "formation_energy_in_hse06_ev": 13.86, "formation_energy_in_r2scan_ev": 12.44, "correction_included_in_hse06_ev": 0.33, "O_atoms_that_moved_over_1.2_angstrom_and_may_have_moved_the_defect": 1, "unpaired_electrons_tried_in_either_method": [0], "starts": {"HSE06": 1, "r²SCAN": 20}, "largest_force_ev_per_angstrom": 0.037, "relaxed_positions_of_atoms_that_moved_over_0.15_angstrom": {"O9": [0.8, 4.1, 7.41], "O23": [8.48, 4.84, 7.31], "O24": [10.08, 2.91, 6.19], "O26": [0.46, 5.41, 5.19], "O27": [10.31, 3.67, 3.61], "O30": [-0.23, 6.45, 7.7], "O36": [-0.07, 6.68, 10.48], "O38": [0.93, 6.0, 2.95], "O40": [1.59, 7.61, 4.98], "O42": [2.42, 9.41, 3.42], "O47": [2.88, 7.4, 1.13], "O52": [0.48, 8.13, 1.47], "O56": [9.99, 5.49, 1.77], "O61": [8.22, 5.4, 3.91], "O67": [5.34, 7.87, 2.08], "Ta84": [10.17, 5.67, 4.01], "Ta85": [0.4, 6.14, 1.04], "Ta98": [10.28, 4.76, 6.68]}}]}